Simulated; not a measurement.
{"formula": "La3Au4Zn4", "space_group": "Immm", "property": "plasma frequency and Fermi velocity", "method": {"name": "r²SCAN", "program": "The DFT code and BoltzTraP2 26.3.1", "known_error": "In our tests on 28 metals, its plasma frequencies missed the measured ones by 13% in the median and were mostly too high, most of all in the magnets Fe and FeSn, at 1.7 and 2.6 times the measured."}, "notes": ["BoltzTraP2 interpolated the bands from 965 irreducible k-points. The sums over the Fermi surface are at 300 K, without spin–orbit coupling. The plasma frequency is Drude's, unscreened. All electrons are taken to have one mean free path λ, which isn't calculated. Correlations that make electrons heavier are left out."], "structure": {"cell": {"a": 4.405, "b": 7.321, "c": 14.788}, "sites": [["La", "2a", 0, 0, 0], ["La", "4j", 0.5, 0, 0.3672], ["Au", "4h", 0, 0.197, 0.5], ["Au", "4i", 0, 0, 0.2158], ["Zn", "8l", 0, 0.314, 0.3294]], "relaxed_in": "r²SCAN", "starting_structure": "a calculated one from the Alexandria database"}, "values": {"plasma_frequency_eV": 3.48, "rms_fermi_velocity_1e5_m_per_s": 3.89, "resistivity_times_mean_free_path_1e-16_ohm_m2": 16.6, "lowest_plasma_frequency_eV": 2.98, "highest_plasma_frequency_eV": 4.01, "resistivity_times_mean_free_path_along_best_axis_1e-16_ohm_m2": 13.1, "resistivity_times_mean_free_path_along_worst_axis_1e-16_ohm_m2": 21.9}, "ground_state": {"method": "r²SCAN", "program": "dft", "energy_above_hull_meV_per_atom": 4, "magnetic_order": "none"}, "notes_on_the_results": {"notes": ["The plasma frequency is 4.01 eV along a, 3.38 along c and 2.98 along b, with a root mean square of 3.48. On their own k-mesh, these sums have 0.66 states per eV and atom at the Fermi level.", "The resistivity times λ is 13.1 × 10⁻¹⁶ Ω m² along a, 17.1 along c and 21.9 along b, with a harmonic mean of 16.6."]}, "run_times": {"this_property": ["r²SCAN single point with band energies, 7 runs (11 atoms, 192 k-points): from 14 s (bands at 77 k-points) to 46 s (bands at 965 k-points) on 16 vCPUs (AMD EPYC), summing to 3.0 min.", "BoltzTraP2, band interpolation and Boltzmann transport, 4 runs (11 atoms): from 4 s (7 bands, 77 irreducible k-points) to 10 s (8 bands, 965 irreducible k-points) on 4 vCPUs (AMD EPYC), summing to 23 s.", "Together these used 49 vCPU-minutes."]}}